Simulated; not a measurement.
{"formula": "YRh", "space_group": "Cmcm", "property": "relaxed structure and formation energy", "method": {"name": "r²SCAN", "program": "dft", "known_error": "On alloys and other crystals with few anions or none in our tests, it missed measured formation enthalpies by 0.05 eV per atom and volumes by 1.5% on average. Its competing phases and elements may have used any of our builds. Put on one zero, their energies agreed within 0.13 meV per atom in nine of ten, but about one magnetic run in fifty ended in another state."}, "notes": ["The hull is built from a list of measured and predicted phases of these elements, in the same method. Most of those were relaxed by a learned potential and then loosely by DFT, which in a few left the potential's cell as it was.", "In our tests the cohesive energies of 22 transition metals missed by 0.4 eV per atom on average, and a compound carries its elements' errors in proportion.", "The states at the Fermi level are averaged over about 0.1 eV.", "The formation energy is relative to hcp Y (ferromagnetic in r²SCAN, unlike the real metal; the moments lower that metal by about 40 meV per Y atom) and fcc Rh."], "values": {"formation_energy_eV_per_atom": -0.808, "energy_above_hull_meV_per_atom": 66, "cohesive_energy_eV_per_atom": 5.59, "band_gap_eV": 0.0, "states_at_fermi_level_per_eV_per_atom": 0.18, "unenhanced_sommerfeld_coefficient_mJ_per_K2_per_mol_of_atoms": 0.42, "density_g_per_cm3": 7.57, "volume_Å3_per_atom": 21.05, "magnetic_order": "none", "dimensions_of_bonding": 3, "is_polar": false, "nearest_neighbours_Å": {"Rh–Rh": 2.74, "Y–Rh": 2.89}, "neighbours": {"Y": "7 Rh (4 at 2.89, 1 at 2.90 and 2 at 3.07 Å) and 6 Y (4 at 3.63 and 2 at 3.67 Å)", "Rh": "2 Rh at 2.74 Å and 7 Y (4 at 2.89, 1 at 2.90 and 2 at 3.07 Å)"}, "lowest_mixture_of_other_formulas": [{"formula": "Y5Rh4", "space_group": "Pnma", "share_of_atoms": 0.75, "formation_energy_eV_per_atom": -0.8, "structure_is_by_analogy": true}, {"formula": "YRh2", "space_group": "Fd-3m", "share_of_atoms": 0.25, "formation_energy_eV_per_atom": -0.774, "structure_is_from": "the Materials Project"}], "energy_above_that_mixture_meV_per_atom": -14}, "measured": ["Measured on RhY (Pm-3m): formation enthalpy -152 kJ/mol.", "Measured on YRh (Pm-3m): volume 19.77 Å³/atom (diffraction)."], "structure": {"cell": {"a": 3.81, "b": 10.61, "c": 4.166}, "sites": [["Y", "4c", 0, 0.1424, 0.25], ["Rh", "4c", 0, 0.416, 0.25]], "relaxed_in": "r²SCAN", "before_relaxation": {"source": "a calculated one from the Alexandria database", "space_group": "Cmcm", "cell": {"a": 3.815, "b": 10.661, "c": 4.219}, "sites": [["Y", "4c", 0, 0.1422, 0.25], ["Rh", "4c", 0, 0.4155, 0.25]]}}, "notes_on_the_results": {"notes": ["DFT reaches this structure both by itself and after a learned potential has taken the relaxation's first steps. No distortion of lower symmetry was looked for, except any that an order of spins or orbitals brings, so the crystal may be unstable against one.", "The crystal lies 66 meV per atom above another structure of this formula, a measured one (COD 2310893) in space group Pm-3m. That structure has a formation energy of −0.874 eV per atom and 20.0 Å³ per atom, and is listed with 2 atoms in its primitive cell. On its own mesh of k-points, that structure's gap is zero in r²SCAN.", "No lower state came from starting with parallel spins.", "It has no gap, as the valence and conduction bands overlap, by at least 0.45 eV."]}, "run_times": {"relaxation_and_ground_state": ["The learned potential PET-MAD, first guess at the structure, which DFT may not use (4 atoms): 11 s on 4 vCPUs (AMD EPYC).", "r²SCAN single point, 6 runs (4 atoms): from 5 s (120 k-points, spin-polarised) to 9 s (420 k-points, spin-polarised, light settings) on 4 vCPUs (AMD EPYC), summing to 40 s.", "r²SCAN relaxation, 3 runs (4 atoms): from 7 s (120 k-points, 5 steps) to 21 s (432 k-points, 10 steps) on 4 vCPUs (AMD EPYC), summing to 39 s.", "r²SCAN relaxation (4 atoms, 2,700 k-points, 9 steps): 23 s on 16 vCPUs (AMD EPYC).", "r²SCAN single point with band energies, 3 runs (4 atoms, 540 k-points): from 8 s (bands at 41 k-points) to 12 s (bands at 456 k-points) on 4 vCPUs (AMD EPYC), summing to 29 s.", "r²SCAN single point with band energies (4 atoms, 540 k-points, bands at 1,453 k-points): 9 s on 16 vCPUs (AMD EPYC).", "Together these used 16 vCPU-minutes."]}}